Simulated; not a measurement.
{"formula": "Rb2CeNb2O7", "space_group": "Cmcm", "property": "electric field gradients and quadrupole couplings", "method": {"name": "r²SCAN+U (U = 1 eV on Ce)", "program": "dft", "known_error": "In our tests on 74 crystals, none a known magnet or with a U, 83 quadrupole couplings lay typically 10% from the measured ones, but small ones can be far off, and in four salts with nearly degenerate d orbitals Fe's Mössbauer splittings were mostly 1.6 to 3 times too large."}, "notes": ["The gradients are for atoms at rest. Vzz is the tensor's principal value of largest size. A coupling is the size of eQVzz/h, for the isotope's tabulated quadrupole moment Q (Stone, IAEA, INDC(NDS)-0833, 2021). A site's number counts its element's sites in the structure's order.", "Spin–orbit coupling is left out, which can move the gradients at and beside Ce. In our tests it moved some heavy elements' by next to nothing, and Bi's in Bi₂Se₃ by over half.", "The remaining notes are on the crystal's structure and ground state.", "r²SCAN+U can choose the wrong magnetic order, or give one to a crystal that really has none."], "caution": "Some of these results are doubtful; see the notes after them.", "values": {"sites": {"Rb": {"Vzz_1e21_V_per_m2": 2.63, "asymmetry": 0.19, "isotope": "87Rb", "quadrupole_coupling_size_MHz": 8.49, "highest_NQR_line_MHz": 4.27}, "Ce": {"Vzz_1e21_V_per_m2": null}, "Nb": {"Vzz_1e21_V_per_m2": -4.42, "asymmetry": 0.24, "Vzz_axis": "along a (towards a neighbouring O)", "isotope": "93Nb", "quadrupole_coupling_size_MHz": 34.2, "highest_NQR_line_MHz": 5.67}, "O1": {"Vzz_1e21_V_per_m2": 0.68, "asymmetry": 0.53, "isotope": "17O", "quadrupole_coupling_size_MHz": 0.42, "highest_NQR_line_MHz": 0.12}, "O2": {"Vzz_1e21_V_per_m2": -2.29, "asymmetry": 0.5, "isotope": "17O", "quadrupole_coupling_size_MHz": 1.42, "highest_NQR_line_MHz": 0.408}, "O3": {"Vzz_1e21_V_per_m2": -1.61, "asymmetry": 0.88, "isotope": "17O", "quadrupole_coupling_size_MHz": 0.999, "highest_NQR_line_MHz": 0.269}, "O4": {"Vzz_1e21_V_per_m2": -3.14, "asymmetry": 0.04, "isotope": "17O", "quadrupole_coupling_size_MHz": 1.94, "highest_NQR_line_MHz": 0.583}}}, "structure": {"cell": {"a": 22.418, "b": 5.701, "c": 5.672}, "sites": [["Rb", "8g", 0.1921, 0.2331, 0.25], ["Ce", "4c", 0, 0.2395, 0.25], ["Nb", "8g", 0.093, 0.7485, 0.25], ["O", "4c", 0, 0.8053, 0.25], ["O", "8e", 0.088, 0, 0], ["O", "8e", 0.4281, 0, 0], ["O", "8g", 0.175, 0.7219, 0.25]], "relaxed_in": "r²SCAN+U (U = 1 eV on Ce)", "starting_structure": "a guess, made by putting other elements into another crystal's structure, and relaxing or resizing it with learned potentials"}, "ground_state": {"method": "r²SCAN+U", "program": "dft", "energy_above_hull_meV_per_atom": 0, "magnetic_order": "antiferromagnetic", "kind_of_order_is_decided_in_this_method": false}, "notes_on_the_results": {"notes": ["In 10²¹ V/m², Vzz comes out as −6.78 (asymmetry 0.17) at Ce. That isn't given as a value, since the f shell may be partly filled, and this calculation can't be relied on for which of its orbitals are filled.", "By Löwdin's projections, Nb's d orbitals hold 3.25 electrons, and dxy + dx²−y² − (dxz + dyz)/2 − dz² is +0.20, with z along the axis of Vzz. These counts move charge from anions to cations, so they compare only between sites with like neighbours, and to about 0.03 electron. A positive imbalance makes Vzz more positive, but uneven p orbitals, which aren't counted, often outweigh it.", "At Rb, O1, O2, O3 and O4, a coarser mesh of k-points may change the gradient by up to a quarter, or by 0.04 × 10²¹ V/m² where it is small.", "The gradients are those of the magnetic state, whose order, uneven filling of the orbitals or slight distortion can give a site a gradient or an asymmetry that the structure's symmetry forbids. Where it makes a site's atoms differ, the largest is given. Vzz runs from −1.61 to −1.55 at O3. An NQR line leaves out the hyperfine field of that order, which would split it.", "Where the asymmetry is near 1, Vzz's sign and axis say little.", "The remaining notes are on the crystal's structure and ground state.", "The magnetic order is undecided, since the lowest states are too close to rank with confidence.", "The electrons with a U may settle in several states, and this is the lowest that a search found in this cell.", "The ground state's Fermi level lies about 1.2 eV above a gap of about 0.3 eV, with 2 electrons between them for every 24 atoms.", "The crystal comes out as a metal with its U, which suits insulators: a U favours moments, and an order of charges or orbitals that would open a gap can be missed."]}, "run_times": {"this_property": ["r²SCAN+U single point with electric field gradients, 2 runs (24 atoms, spin-polarised): 6.4 min (280 k-points) and 8.2 min (512 k-points) on 16 vCPUs (Intel Xeon).", "r²SCAN+U single point (24 atoms, 280 k-points, spin-polarised): 4.6 min on 16 vCPUs (Intel Xeon).", "Together these used 5.1 vCPU-hours."]}}